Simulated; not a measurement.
{"formula": "YRhSb2", "space_group": "P4/nmm", "property": "magnetic moments under pressure", "method": {"name": "r²SCAN, from cells of slightly less and more volume with the shape and atoms relaxed, at 0 K", "program": "dft", "known_error": "In our tests of r²SCAN on three strongly magnetic metals, the net moment's fall with pressure was within 12% of the measured one in two of them, but three times too small in YFe₂, and in 29 crystals whose d ln m/d ln V was 1 or more, another meta-GGA found no magnetic order in half, and typically differed by a factor of two in the rest."}, "notes": ["The values leave out spin–orbit coupling.", "The remaining notes are on the crystal's structure and ground state.", "The magnetic orders were compared without spin–orbit coupling, which is strong on Rh, and can change which is lowest."], "caution": "Some of these results are doubtful; see the notes after them.", "values": {"log_moment_slope_with_log_volume": 2.75, "hydrostatic_bulk_modulus_GPa": 80.4}, "structure": {"origin_choice": 2, "cell": {"a": 4.372, "c": 9.634}, "sites": [["Y", "2c", 0.25, 0.25, 0.2482], ["Rh", "2a", 0.75, 0.25, 0], ["Sb", "2b", 0.75, 0.25, 0.5], ["Sb", "2c", 0.25, 0.25, 0.8466]], "relaxed_in": "r²SCAN", "starting_structure": "a calculated one from the Alexandria database"}, "ground_state": {"method": "r²SCAN", "program": "dft", "energy_above_hull_meV_per_atom": 100, "magnetic_order": "ferromagnetic", "kind_of_order_is_decided_in_this_method": false}, "notes_on_the_results": {"notes": ["With 2% less and more volume (steps of 0.02 in ln V), and the shape and atoms relaxed, in the same magnetic order, the pressure changes by +1.68 and −1.54 GPa, which is a bulk modulus of 80.4 GPa. Each 1% of volume changes a by 0.30% and c by 0.40%.", "The integral of the spin density's size, which is 0.11 μB per atom, changes by −6.18% when squeezed and by +4.82% when stretched, so d ln m/d ln V is 2.75. The net moment changes by −0.031 and +0.026 μB per formula unit.", "Its elastic constants didn't settle whether the structure is mechanically stable, and these results are for it with its symmetry kept.", "The remaining notes are on the crystal's structure and ground state.", "The magnetic order is undecided, since the lowest states are too close to rank with confidence. DFT often gives a metal weak moments that the real one lacks, so this one's may not be real."]}, "run_times": {"this_property": ["r²SCAN relaxation in a fixed cell, 7 runs (8 atoms, 486 k-points, spin-polarised): from 21 s (3 steps) to 37 s (4 steps) on 16 vCPUs (Intel Xeon), summing to 3.1 min."]}}